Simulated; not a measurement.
{"material": "AlN with Zn on 12.5% of the cation sites and Sn on 12.5% of the cation sites, stress-free", "series": ["AlN with 6 Zn on cation sites and 6 X on cation sites, in a cell of 48 formula units, stress-free: the element X changes", "AlN with 6 X on cation sites and 6 Sn on cation sites, in a cell of 48 formula units, stress-free: the element X changes", "AlN with n Zn on cation sites and n Sn on cation sites, in a cell of 48 formula units, stress-free: the number n changes"], "method": "Plane-wave PAW DFT in our DFT code, with static nuclei, in a neutral periodic cell of 48 formula units, Al36Zn6Sn6N48. Structures were searched with the learned potential PET-MAD, which also proposed the steps, and relaxed on r²SCAN+rVV10's forces at the k-point (¼, ¼, ¼). Values in r²SCAN, PBEsol and LDA are each relaxed again in that functional, on its own lattice, and HSE06's are single points on the r²SCAN+rVV10 structures. Energies, gaps and charges are taken on four k-points that include Γ, after a search for lower electronic states, which also tries spin in the main method, and in the others if the gap is narrow. A gap is between the last filled and the first empty level there, a defect's included. The smooth cutoff is centred at 570 eV, or 510 eV in HSE06. The cell's size and c/a are free, and it keeps its hexagonal shape. The cations are in one fixed quasi-random arrangement. Coordinations are Hoppe's effective ones, with their weighted bond lengths. The dopants' and vacancies' sites aren't searched again in the reversed state, so it can differ in energy. Uniform reversal is a climbing elastic band on which the columns of atoms along c are held in step. The atoms are otherwise free. A barrier is its top over the starting state. That top wasn't tested for a second unstable direction, so a lower way may lie beside it. The polarisation is half the charge that a reversal moves along c, by Berry phases. Those phases, and the images' and the reversed state's energies, are at (¼, ¼, ¼). The steepest slope is the field along c at which the band's own path would run downhill throughout. Nothing is relaxed in a field, so it only estimates the intrinsic coercive field. Real films switch by nuclei and moving walls, at lower fields. The free path holds no atoms, and its barrier depends on the cell's size. It was searched with PET-MAD, on which its way between the saddles rests. The other methods have only the saddle that is highest in the main one.", "known_errors": ["The checks against measurements give mean differences, for r²SCAN+rVV10 unless another method is named. Our marks were set beforehand. A value's is in brackets, and changes between compositions or stresses have to be within 50% of their size, with 80% going the right way.", "The polarisation, against the remanent one of AlScN, AlBN, AlYN, AlGdN, GaScN and ZnMgO films: 7% off on 15 values (mark 10%); the changes are 37% off; 6 of 6 go the right way. This met our marks.", "The steepest slope of a uniform reversal's energy against its polarisation, in stress-free cells, against alloy films' coercive fields: 4.0 times as large on 9 values (mark 50%). This missed our marks. In clamped AlScN it's 6 times. Films switch by nuclei and moving walls.", "That slope's relative changes, against those of coercive fields: the changes are 39% off; 12 of 14 go the right way. This met our marks.", "Barriers have no measured values. Other dopants weren't checked, nor the effects of vacancies.", "VASP's r²SCAN+rVV10 differs by 1% on 6 barriers (of 228 meV per formula unit on average).", "In undoped crystals, on 24 barriers (of 409 meV per formula unit on average), the differences from the RPA are 3% for r²SCAN+rVV10, 4% for r²SCAN, 8% for PBEsol, 4% for LDA and 2% for HSE06.", "The free path is searched twice, the second time harder, and the lower sound one is kept. ", "Our DFT code warns that the Berry phases' mesh is coarse, but 2×2×4 k-points changed 7 polarisations by 0.2% at most.", "Another quasi-random arrangement of the dopants changed 12 uniform barriers by 4% on average, and 19 meV per formula unit at most."], "starting_state": {"r²SCAN+rVV10": {"a_A": 3.171, "c_A": 5.095, "c_over_a": 1.607, "mean_u": 0.381, "least_and_most_buckling_of_a_column_A": [0.44, 0.7], "volume_per_cation_site_A3": 22.18, "by_element": {"Al": {"coordination": 3.9, "bond_A": 1.895, "bader_charge_e": 2.5}, "Sn": {"coordination": 4.0, "bond_A": 2.045, "bader_charge_e": 2.03}, "Zn": {"coordination": 3.9, "bond_A": 2.029, "bader_charge_e": 1.1}, "N": {"coordination": 3.9, "bond_A": 1.921, "bader_charge_e": -2.26}}}, "gap_eV": {"r²SCAN+rVV10": 1.77, "HSE06": 2.65}}, "uniform_reversal": {"by the layered hexagonal structure": {"motion": "Each buckled layer flattens, and buckles the other way.", "barrier_meV_per_formula_unit": {"r²SCAN+rVV10": 272.2, "r²SCAN": 281.4, "PBEsol": 244.5, "LDA": 247.8, "HSE06": 271.4}, "polarisation_uC_per_cm2": {"r²SCAN+rVV10": 130.3, "r²SCAN": 129.9, "PBEsol": 129.8, "LDA": 132.1}, "steepest_slope_as_a_field_there_and_back_MV_per_cm": {"r²SCAN+rVV10": [30.3, 29.7], "r²SCAN": [31.5, 30.6], "PBEsol": [27.3, 26.4], "LDA": [27.9, 27.0]}, "reversed_state's_energy_meV_per_formula_unit": {"r²SCAN+rVV10": -6.8, "r²SCAN": -6.6, "PBEsol": -6.3, "LDA": -6.6}, "r²SCAN+rVV10": {"anions'_mean_travel_against_the_cations_A": 1.213, "effective_charge_of_an_anion_over_that_travel_e": -2.97, "images": {"charge_switched_uC_per_cm2": [0.0, 8.1, 19.3, 35.1, 57.6, 88.7, 126.2, 169.0, 201.5, 224.8, 240.7, 252.2, 260.6], "energy_meV_per_formula_unit": [0.0, 18.0, 63.8, 127.0, 196.4, 252.6, 272.7, 249.2, 190.7, 119.5, 56.6, 11.2, -6.8], "largest_force_left_eV_per_A": 0.06}}, "top": {"r²SCAN+rVV10": {"a_A": 3.345, "c_A": 4.352, "c_over_a": 1.301, "mean_u": 0.4966, "least_and_most_buckling_of_a_column_A": [0.01, 0.02], "volume_per_cation_site_A3": 21.08, "by_element": {"Al": {"coordination": 4.2, "bond_A": 1.941, "bader_charge_e": 2.52}, "Sn": {"coordination": 4.6, "bond_A": 2.076, "bader_charge_e": 2.17}, "Zn": {"coordination": 4.4, "bond_A": 2.072, "bader_charge_e": 1.15}, "N": {"coordination": 4.2, "bond_A": 1.968, "bader_charge_e": -2.3}}}, "gap_eV": {"r²SCAN+rVV10": 1.39, "HSE06": 2.28}}}}, "lowest_free_path_found": {"search": "PET-MAD relaxed 10 paths, towards 1 reversed state. The one that was kept, by its r²SCAN+rVV10 top, began as the route by the layered hexagonal structure, taken by single columns. It has 18 high summits in PET-MAD, of which r²SCAN+rVV10 refined 1.", "barrier_meV_per_formula_unit": {"r²SCAN+rVV10": 87.6, "r²SCAN": 83.9, "PBEsol": 84.3, "LDA": 88.5, "HSE06": 83.3}, "r²SCAN+rVV10": {"barrier_eV_per_cell": 4.2, "barrier_over_the_lowest_uniform_one": 0.32, "columns_at_the_top": {"under a fifth of the way": 15, "on their way": 2, "over four fifths of the way": 7}}, "top": {"r²SCAN+rVV10": {"a_A": 3.184, "c_A": 5.145, "c_over_a": 1.616, "mean_u": 0.4576, "least_and_most_buckling_of_a_column_A": [-0.69, 0.72], "volume_per_cation_site_A3": 22.59, "by_element": {"Al": {"coordination": 3.9, "bond_A": 1.89, "bader_charge_e": 2.5}, "Sn": {"coordination": 4.0, "bond_A": 2.048, "bader_charge_e": 2.06}, "Zn": {"coordination": 3.7, "bond_A": 2.021, "bader_charge_e": 1.09}, "N": {"coordination": 3.8, "bond_A": 1.917, "bader_charge_e": -2.27}}}, "gap_eV": {"r²SCAN+rVV10": 1.65, "HSE06": 2.51}}}, "changes": {"from": "AlN, stress-free", "the barrier to uniform reversal by the layered hexagonal structure, in meV per formula unit": {"r²SCAN+rVV10": 46.0, "r²SCAN": 46.6, "PBEsol": 50.0, "LDA": 53.7, "HSE06": 47.8, "methods_agree_on_the_sign": "yes"}, "the barrier on the lowest free path found, in meV per formula unit": {"r²SCAN+rVV10": -7.4, "r²SCAN": -7.5, "PBEsol": -8.2, "LDA": -7.5, "HSE06": -8.7, "methods_agree_on_the_sign": "yes"}, "the polarisation that reverses by the layered hexagonal structure, in μC/cm²": {"r²SCAN+rVV10": -4.7, "r²SCAN": -4.8, "PBEsol": -4.0, "LDA": -3.9, "methods_agree_on_the_sign": "yes"}}, "r²SCAN+rVV10_structure_at_the_top_by_the_layered_hexagonal_structure": {"cell_A": [[10.034, 0.0, 0.0], [0.0, 11.587, 0.0], [0.0, 0.0, 8.704]], "fractional_positions": {"Al": "0.9975 0.0029 0.9699; 0.1601 0.2484 0.9682; 0.0007 0.1643 0.2235; 0.1624 0.4112 0.2121; 0.9950 0.0006 0.4722; 0.1632 0.2485 0.4754; 0.0001 0.1651 0.7186; 0.1596 0.4111 0.7314; 0.9995 0.5002 0.9592; 0.9982 0.6680 0.2315; 0.1664 0.9269 0.2372; 0.9986 0.5001 0.4834; 0.1595 0.7552 0.4808; 0.9947 0.6656 0.7113; 0.1651 0.9251 0.7051; 0.3283 0.1668 0.2279; 0.5026 0.4103 0.2194; 0.5018 0.2464 0.4749; 0.3325 0.4954 0.9609; 0.5042 0.7544 0.9485; 0.4988 0.9256 0.2200; 0.5038 0.7567 0.4937; 0.5017 0.9228 0.7226; 0.8362 0.2449 0.9587; 0.6683 0.1605 0.2278; 0.6690 0.9962 0.4714; 0.8340 0.2444 0.4822; 0.6707 0.1601 0.7130; 0.8360 0.4129 0.7212; 0.6678 0.5014 0.9504; 0.8356 0.7538 0.9584; 0.8353 0.9223 0.2189; 0.6698 0.4997 0.4913; 0.8357 0.7561 0.4831; 0.6718 0.6692 0.7206; 0.8340 0.9214 0.7230", "Sn": "0.1606 0.7566 0.9597; 0.4999 0.2466 0.9626; 0.3326 0.6673 0.2213; 0.3332 0.4925 0.4854; 0.8370 0.4113 0.2204; 0.6705 0.6716 0.2212", "Zn": "0.3342 0.0020 0.9686; 0.3394 0.0052 0.4742; 0.3269 0.1596 0.7166; 0.5048 0.4119 0.7225; 0.3330 0.6691 0.7214; 0.6694 0.9948 0.9709", "N": "0.9983 0.0037 0.2221; 0.1551 0.2522 0.2175; 0.9986 0.1661 0.4723; 0.1528 0.4131 0.4696; 0.9977 0.0031 0.7164; 0.1552 0.2529 0.7223; 0.9971 0.1662 0.9666; 0.1622 0.4182 0.9700; 0.0079 0.5065 0.2186; 0.1547 0.7557 0.2252; 0.9969 0.6637 0.4739; 0.1511 0.9134 0.4681; 0.9981 0.4999 0.7205; 0.1533 0.7547 0.7127; 0.9888 0.6603 0.9655; 0.1566 0.9261 0.9706; 0.3323 0.0007 0.2270; 0.5082 0.2476 0.2215; 0.3312 0.1870 0.4493; 0.5139 0.4143 0.4546; 0.3324 0.9896 0.7130; 0.5092 0.2419 0.7124; 0.3208 0.1749 0.9913; 0.5026 0.4275 0.9835; 0.3305 0.4873 0.2161; 0.5015 0.7607 0.2184; 0.3327 0.6741 0.4656; 0.5119 0.9114 0.4713; 0.3228 0.4924 0.7270; 0.5105 0.7511 0.7204; 0.3398 0.6621 0.9754; 0.5016 0.9101 0.9672; 0.6695 0.9990 0.2346; 0.8345 0.2389 0.2212; 0.6699 0.1666 0.4698; 0.8346 0.4155 0.4759; 0.6711 0.9994 0.7043; 0.8345 0.2497 0.7163; 0.6786 0.1669 0.9672; 0.8348 0.4143 0.9631; 0.6631 0.4978 0.2169; 0.8450 0.7566 0.2216; 0.6696 0.6654 0.4759; 0.8360 0.9156 0.4702; 0.6790 0.5048 0.7212; 0.8343 0.7521 0.7166; 0.6711 0.6673 0.9630; 0.8447 0.9117 0.9680"}}, "run_times": ["one route's r²SCAN+rVV10 relaxations and elastic bands in our DFT code, with starts and steps from PET-MAD (96 atoms): 886 s on 8 vCPUs (AMD EPYC 9755).", "a search for paths with PET-MAD, and its r²SCAN+rVV10 saddles in our DFT code, 2 runs (96 atoms): 2,759 to 4,052 s each on 16 vCPUs (Intel Xeon 6975P-C, Intel Xeon Platinum 8488C).", "r²SCAN+rVV10 single points in our DFT code, with a search for lower electronic states and Bader charges (96 atoms): 412 s on 8 vCPUs (AMD EPYC 9755).", "the phases, bands and saddle relaxed again in r²SCAN, in our DFT code, with steps from PET-MAD (96 atoms): 412 s on 8 vCPUs (AMD EPYC 9755).", "r²SCAN single points in our DFT code, with a search for lower electronic states (96 atoms): 132 s on 8 vCPUs (AMD EPYC 9755).", "the phases, bands and saddle relaxed again in PBEsol, in our DFT code, with steps from PET-MAD (96 atoms): 451 s on 8 vCPUs (AMD EPYC 9755).", "PBEsol single points in our DFT code, with a search for lower electronic states (96 atoms): 70 s on 8 vCPUs (AMD EPYC 9755).", "the phases, bands and saddle relaxed again in LDA, in our DFT code, with steps from PET-MAD (96 atoms): 367 s on 8 vCPUs (AMD EPYC 9755).", "LDA single points in our DFT code, with a search for lower electronic states (96 atoms): 63 s on 8 vCPUs (AMD EPYC 9755).", "HSE06 single points in our DFT code, with a search for lower electronic states (96 atoms): 34 s on one H100.", "r²SCAN+rVV10 single points in our DFT code, with a search for lower electronic states and Berry phases (96 atoms): 143 s on 8 vCPUs (AMD EPYC 9755).", "r²SCAN single points in our DFT code, with a search for lower electronic states and Berry phases (96 atoms): 165 s on 8 vCPUs (AMD EPYC 9755).", "PBEsol single points in our DFT code, with a search for lower electronic states and Berry phases (96 atoms): 106 s on 8 vCPUs (AMD EPYC 9755).", "LDA single points in our DFT code, with a search for lower electronic states and Berry phases (96 atoms): 106 s on 8 vCPUs (AMD EPYC 9755)."]}